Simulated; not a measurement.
{"formula": "Cu3NbS4", "space_group": "P-43m", "property": "the gap and the moments in a hybrid functional", "method": {"name": "a hybrid functional, starting from the crystal as relaxed in r²SCAN", "program": "dft", "settings": {"hybrid": "r2SCANh"}, "run_in": "r²SCANh", "as_run": ["The DFT code calculated the crystal as relaxed in r²SCAN, with no atom moved, in r²SCANh, which has 10% exact exchange at every range, with the rest of exchange and correlation from r²SCAN."], "in_general": "Bands and any moments are made self-consistent in the hybrid from the ground state's magnetic order, with atoms held and without spin–orbit coupling. The less a crystal screens, the more exact exchange it needs. In our tests against 125 nonmagnetic solids' measured gaps, HSE06 was mostly nearer where PBE0 gave under 5 eV, which averaged 0.5 too wide. PBE0 was nearer above. Beyond 6.5 eV both fell short. The DFT code gives the levels and the moments, and our own scripts find the band edges among them."}, "notes": ["The DFT code calculated the crystal as relaxed in r²SCAN, with no atom moved, in r²SCANh, which has 10% exact exchange at every range, with the rest of exchange and correlation from r²SCAN."], "structure": {"cell": {"a": 5.485}, "sites": [["Cu", "3c", 0, 0.5, 0.5], ["Nb", "1b", 0.5, 0.5, 0.5], ["S", "4e", 0.2568, 0.2568, 0.2568]], "relaxed_in": "r²SCAN", "starting_structure": "a measured one from the Crystallography Open Database"}, "values": {"band_gap_by_r²SCANh_in_eV": 2.48}, "notes_on_the_results": {"notes": ["Band gap (r²SCANh): 2.48 eV, indirect, from R to X. The least direct gap is 2.94 eV, at a point near k = (0.5, 0.5, 0.3). r²SCAN's own gap is 1.83 eV, and its least direct gap is 2.26 eV. Here k is in the reciprocal axes of the conventional cell."]}, "run_times": {"this_calculation": ["r²SCANh single point with band energies (8 atoms, 54 k-points, bands at 6 k-points): 14 s on 16 vCPUs (AMD EPYC)."]}}